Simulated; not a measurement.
{"formula": "Ag4Au8Sb", "space_group": "Pmm2", "property": "plasma frequency and Fermi velocity", "method": {"name": "r²SCAN", "program": "The DFT code and BoltzTraP2 26.3.1", "known_error": "In our tests on 28 metals, its plasma frequencies missed the measured ones by 13% in the median and were mostly too high, most of all in the magnets Fe and FeSn, at 1.7 and 2.6 times the measured."}, "notes": ["BoltzTraP2 interpolated the bands from 1035 irreducible k-points. The sums over the Fermi surface are at 300 K, without spin–orbit coupling. The plasma frequency is Drude's, unscreened. All electrons are taken to have one mean free path λ, which isn't calculated. Correlations that make electrons heavier are left out."], "structure": {"cell": {"a": 2.925, "b": 4.707, "c": 17.79}, "sites": [["Ag", "1a", 0, 0, 0], ["Ag", "1b", 0, 0.5, 0.1883], ["Ag", "1c", 0.5, 0, 0.4236], ["Ag", "1d", 0.5, 0.5, 0.6268], ["Au", "1a", 0, 0, 0.2824], ["Au", "1a", 0, 0, 0.5632], ["Au", "1b", 0, 0.5, 0.4756], ["Au", "1b", 0, 0.5, 0.9015], ["Au", "1c", 0.5, 0, 0.1404], ["Au", "1c", 0.5, 0, 0.861], ["Au", "1d", 0.5, 0.5, 0.0468], ["Au", "1d", 0.5, 0.5, 0.3309], ["Sb", "1a", 0, 0, 0.7188]], "relaxed_in": "r²SCAN", "starting_structure": "a calculated one from the Alexandria database"}, "values": {"plasma_frequency_eV": 6.08, "rms_fermi_velocity_1e5_m_per_s": 9.61, "resistivity_times_mean_free_path_1e-16_ohm_m2": 13.6, "lowest_plasma_frequency_eV": 4.64, "highest_plasma_frequency_eV": 7.23, "resistivity_times_mean_free_path_along_best_axis_1e-16_ohm_m2": 9.38, "resistivity_times_mean_free_path_along_worst_axis_1e-16_ohm_m2": 23.0}, "ground_state": {"method": "r²SCAN", "program": "dft", "energy_above_hull_meV_per_atom": 71, "magnetic_order": "none"}, "notes_on_the_results": {"notes": ["The plasma frequency is 7.23 eV along a, 6.09 along b and 4.64 along c, with a root mean square of 6.08. On their own k-mesh, these sums have 0.29 states per eV and atom at the Fermi level.", "The resistivity times λ is 9.38 × 10⁻¹⁶ Ω m² along a, 14.2 along b and 23.0 along c, with a harmonic mean of 13.6."]}, "run_times": {"this_property": ["r²SCAN single point with band energies, 8 runs (13 atoms, 196 k-points): from 13 s (bands at 72 k-points) to 1.8 min (bands at 518 k-points) on 16 vCPUs, summing to 6.4 min.", "BoltzTraP2, band interpolation and Boltzmann transport, 4 runs (13 atoms): from 10 s (10 bands, 72 irreducible k-points) to 23 s (11 bands, 1,035 irreducible k-points) on 4 vCPUs (AMD EPYC), summing to 63 s.", "Together these used 1.8 vCPU-hours."]}}